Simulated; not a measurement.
{"formula": "MgZn7O8", "space_group": "P3m1", "property": "shifts of the vibrations at Γ with pressure", "method": {"name": "harmonic modes at Γ, from force constants by perturbation theory in r²SCAN, in cells with 2% less and more volume, with the shape and atoms relaxed", "program": "The DFT code, with our own scripts for the modes and their slopes", "known_error": "In our tests on 14 insulators without moments, half of 62 measured slopes, all under 10 cm⁻¹ per GPa, were met within 0.4, and nine in ten within 1.1."}, "notes": ["A Grüneisen parameter is −d ln ν/d ln V, and a slope is that times the frequency over the bulk modulus, both at zero pressure and 0 K.", "In our tests, two codes' Grüneisen parameters differed by up to 0.15 for lines above 170 cm⁻¹, and mostly by up to 0.4 for those from 90 to 150, and none under 90 was compared. For a line near 90 cm⁻¹ that pressure softens fast, they were −5.9 and −4.4.", "Polar modes are taken at their transverse frequencies.", "The remaining notes are on the crystal's structure and ground state.", "The gap of an oxide of Zn, Cd, In or tetravalent Sn in r²SCAN is often half the real one."], "values": {"highest_mode_slope_cm-1_per_GPa": 5.5, "highest_mode_gruneisen_parameter": 1.46, "least_gruneisen_parameter_of_modes_from_50_cm-1": -1.9, "modes": [{"frequency_cm-1": 89, "symmetry": "A2", "allowed_in": "neither Raman nor infrared", "gruneisen_parameter": -1.9, "slope_cm-1_per_GPa": -1.2, "kinetic_energy_and_motion": "Zn 85%"}, {"frequency_cm-1": 90, "symmetry": "E", "allowed_in": "Raman and infrared", "gruneisen_parameter": -1.8, "slope_cm-1_per_GPa": -1.1, "kinetic_energy_and_motion": "Zn 84%"}, {"frequency_cm-1": 99, "symmetry": "E", "allowed_in": "Raman and infrared", "gruneisen_parameter": -1.4, "slope_cm-1_per_GPa": -1.0, "kinetic_energy_and_motion": "Zn 79%, O 16%"}, {"frequency_cm-1": 127, "symmetry": "E", "allowed_in": "Raman and infrared", "gruneisen_parameter": -0.2, "slope_cm-1_per_GPa": -0.1, "kinetic_energy_and_motion": "Zn 90%"}, {"frequency_cm-1": 136, "symmetry": "A2", "allowed_in": "neither Raman nor infrared", "gruneisen_parameter": -0.8, "slope_cm-1_per_GPa": -0.8, "kinetic_energy_and_motion": "Zn 90%"}, {"frequency_cm-1": 136, "symmetry": "A1", "allowed_in": "Raman and infrared", "gruneisen_parameter": -0.2, "slope_cm-1_per_GPa": -0.2, "kinetic_energy_and_motion": "Zn 84%"}, {"frequency_cm-1": 147, "symmetry": "E", "allowed_in": "Raman and infrared", "gruneisen_parameter": -0.7, "slope_cm-1_per_GPa": -0.7, "kinetic_energy_and_motion": "Zn 81%"}, {"frequency_cm-1": 174, "symmetry": "E", "allowed_in": "Raman and infrared", "gruneisen_parameter": 0.18, "slope_cm-1_per_GPa": 0.2, "kinetic_energy_and_motion": "Zn 91%"}, {"frequency_cm-1": 202, "symmetry": "A1", "allowed_in": "Raman and infrared", "gruneisen_parameter": 0.15, "slope_cm-1_per_GPa": 0.2, "kinetic_energy_and_motion": "Zn 75%"}, {"frequency_cm-1": 234, "symmetry": "A1", "allowed_in": "Raman and infrared", "gruneisen_parameter": 0.87, "slope_cm-1_per_GPa": 1.4, "kinetic_energy_and_motion": "Zn 95%"}, {"frequency_cm-1": 243, "symmetry": "E", "allowed_in": "Raman and infrared", "gruneisen_parameter": 1.01, "slope_cm-1_per_GPa": 1.7, "kinetic_energy_and_motion": "Zn 95%"}, {"frequency_cm-1": 255, "symmetry": "A1", "allowed_in": "Raman and infrared", "gruneisen_parameter": 1.19, "slope_cm-1_per_GPa": 2.1, "kinetic_energy_and_motion": "Zn 99%"}, {"frequency_cm-1": 309, "symmetry": "A1", "allowed_in": "Raman and infrared", "gruneisen_parameter": 0.97, "slope_cm-1_per_GPa": 2.0, "kinetic_energy_and_motion": "Zn 43%, Mg 38%, O 19%"}, {"frequency_cm-1": 314, "symmetry": "E", "allowed_in": "Raman and infrared", "gruneisen_parameter": 0.98, "slope_cm-1_per_GPa": 2.1, "kinetic_energy_and_motion": "Zn 42%, Mg 36%, O 21%"}, {"frequency_cm-1": 387, "symmetry": "A1", "allowed_in": "Raman and infrared", "gruneisen_parameter": 1.9, "slope_cm-1_per_GPa": 5.0, "kinetic_energy_and_motion": "O 78%; stretches Zn–O"}, {"frequency_cm-1": 405, "symmetry": "E", "allowed_in": "Raman and infrared", "gruneisen_parameter": 1.97, "slope_cm-1_per_GPa": 5.5, "kinetic_energy_and_motion": "O 81%, Zn 17%; stretches Zn–O"}, {"frequency_cm-1": 427, "symmetry": "E", "allowed_in": "Raman and infrared", "gruneisen_parameter": 2.0, "slope_cm-1_per_GPa": 5.8, "kinetic_energy_and_motion": "O 86%; stretches Zn–O"}, {"frequency_cm-1": 432, "symmetry": "A2", "allowed_in": "neither Raman nor infrared", "gruneisen_parameter": 1.95, "slope_cm-1_per_GPa": 5.8, "kinetic_energy_and_motion": "O 85%; stretches Zn–O"}, {"frequency_cm-1": 433, "symmetry": "E", "allowed_in": "Raman and infrared", "gruneisen_parameter": 1.84, "slope_cm-1_per_GPa": 5.4, "kinetic_energy_and_motion": "O 89%; stretches Zn–O"}, {"frequency_cm-1": 458, "symmetry": "E", "allowed_in": "Raman and infrared", "gruneisen_parameter": 1.82, "slope_cm-1_per_GPa": 5.7, "kinetic_energy_and_motion": "O 86%; stretches Zn–O"}, {"frequency_cm-1": 459, "symmetry": "A1", "allowed_in": "Raman and infrared", "gruneisen_parameter": 1.7, "slope_cm-1_per_GPa": 5.3, "kinetic_energy_and_motion": "O 83%; stretches Zn–O"}, {"frequency_cm-1": 476, "symmetry": "A2", "allowed_in": "neither Raman nor infrared", "gruneisen_parameter": 1.8, "slope_cm-1_per_GPa": 5.8, "kinetic_energy_and_motion": "O 90%; stretches Zn–O"}, {"frequency_cm-1": 487, "symmetry": "E", "allowed_in": "Raman and infrared", "gruneisen_parameter": 1.59, "slope_cm-1_per_GPa": 5.3, "kinetic_energy_and_motion": "O 94%; stretches Zn–O"}, {"frequency_cm-1": 498, "symmetry": "A1", "allowed_in": "Raman and infrared", "gruneisen_parameter": 1.63, "slope_cm-1_per_GPa": 5.5, "kinetic_energy_and_motion": "O 88%; stretches Mg–O and Zn–O"}, {"frequency_cm-1": 518, "symmetry": "E", "allowed_in": "Raman and infrared", "gruneisen_parameter": 1.72, "slope_cm-1_per_GPa": 6.1, "kinetic_energy_and_motion": "O 79%, Mg 17%"}, {"frequency_cm-1": 536, "symmetry": "A1", "allowed_in": "Raman and infrared", "gruneisen_parameter": 1.35, "slope_cm-1_per_GPa": 4.9, "kinetic_energy_and_motion": "O 96%; stretches Zn–O"}, {"frequency_cm-1": 542, "symmetry": "A1", "allowed_in": "Raman and infrared", "gruneisen_parameter": 1.29, "slope_cm-1_per_GPa": 4.8, "kinetic_energy_and_motion": "O 98%; stretches Zn–O"}, {"frequency_cm-1": 547, "symmetry": "E", "allowed_in": "Raman and infrared", "gruneisen_parameter": 1.38, "slope_cm-1_per_GPa": 5.2, "kinetic_energy_and_motion": "O 87%; stretches Zn–O"}, {"frequency_cm-1": 548, "symmetry": "E", "allowed_in": "Raman and infrared", "gruneisen_parameter": 1.43, "slope_cm-1_per_GPa": 5.3, "kinetic_energy_and_motion": "O 93%; stretches Zn–O"}, {"frequency_cm-1": 557, "symmetry": "A1", "allowed_in": "Raman and infrared", "gruneisen_parameter": 1.46, "slope_cm-1_per_GPa": 5.5, "kinetic_energy_and_motion": "O 89%; stretches Mg–O and Zn–O"}], "bulk_modulus_GPa": 147, "percent_change_of_axes_for_1_percent_of_volume": {"a": 0.32, "c": 0.35}}, "structure": {"cell": {"a": 6.478, "c": 5.199}, "sites": [["Mg", "1a", 0, 0, 0], ["Zn", "1b", "1/3", "2/3", 0.4987], ["Zn", "3d", 0.5007, 0.4993, 0.998], ["Zn", "3d", 0.8332, 0.1668, 0.5005], ["O", "1a", 0, 0, 0.3792], ["O", "1b", "1/3", "2/3", 0.8799], ["O", "3d", 0.5001, 0.4999, 0.3796], ["O", "3d", 0.8342, 0.1658, 0.8809]], "relaxed_in": "r²SCAN", "starting_structure": "a calculated one from the Materials Project"}, "ground_state": {"method": "r²SCAN", "program": "dft", "energy_above_hull_meV_per_atom": 12, "magnetic_order": "none"}, "notes_on_the_results": {"notes": ["A separate calculation of its harmonic spectrum, by frozen waves, found no imaginary mode at its own wavevectors."]}, "run_times": {"this_property": ["r²SCAN relaxation in a fixed cell, 5 runs (16 atoms, 243 k-points): from 6 s (2 steps) to 17 s (4 steps) on 16 vCPUs, summing to 49 s.", "r²SCAN DFPT Γ-point phonons with their ground state, 3 runs (16 atoms, 150 k-points): 39 to 57 s each on 16 vCPUs (AMD EPYC), summing to 2.4 min.", "Together these used 51 vCPU-minutes."]}}